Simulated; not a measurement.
{"formula": "Fe2Pt3Ag", "space_group": "P4/mmm", "property": "orbital make-up of the electronic states", "method": {"name": "r²SCAN, with Löwdin's projections of the states", "program": "our DFT code", "known_error": "In our tests on 61 crystals, our DFT code and VASP agreed within 0.05 eV on a centre and 1 point on a share nine times in ten, but another choice of orbitals often changes a share by 10 to 60% of itself, and typically moves a centre by 0.1 eV, or by 0.3 for an early metal's d and 0.7 for a metal's p."}, "notes": ["Our DFT code projects the states on free atoms' orbitals, made orthogonal by Löwdin's method, and our own script averages over energy, so counts and shares are approximate.", "A shell's centre is the mean energy of the middle 80% of its filled states, over all its element's atoms, and its marks are the means around their 10% and 90% points. Its count includes its share of the bonds, so a formally empty shell has one too.", "Energies are from the Fermi level, and states are counted down to −12 eV. A shell may have gaps between its marks, so its centre is a mean and needn't be a level. Weight in a distant band can pull a mark far out, and the centre too.", "Densities of states are of both spins, and are converged to about 5%, except beside narrow peaks and in dips. Those at the Fermi level are averaged over about 0.1 eV, so beside a steep edge they take in its tail.", "The rest of the states lies in shells that aren't named, such as most elements' outer s, or in no orbital, as between the atoms. Most metals' empty p shells aren't projected on, so their neighbours' counts and shares take in part of that weight.", "These states are calculated without spin–orbit coupling, which would split Pt 5d.", "The remaining notes are on the crystal's structure and ground state.", "r²SCAN puts the magnetic metals Cr, Fe and Co too low in energy beside many of their compounds, so one that has been made can seem unstable, most of all where that element is among its competing phases.", "r²SCAN can give a metal moments that are too large, or that the real one lacks, and can choose the wrong order."], "caution": "The crystal's structure or ground state is in some doubt; see the notes after the results.", "values": {"filled_shells": {"Fe 3d": {"electrons_per_atom": 6.5, "centre_eV": -3.49, "lower_mark_eV": -5.7, "upper_mark_eV": -0.8}, "Pt 5d": {"electrons_per_atom": 9.1, "centre_eV": -3.43, "lower_mark_eV": -5.8, "upper_mark_eV": -1.2}, "Ag 4d": {"electrons_per_atom": 9.8, "centre_eV": -4.46, "lower_mark_eV": -6.0, "upper_mark_eV": -2.5}}, "states_at_the_fermi_level_per_eV_per_atom": 0.66, "mean_states_per_eV_per_atom_in_ranges_from_the_fermi_level": {"−1.5 to 0 eV": 0.86, "−0.3 to 0 eV": 0.77, "0 to 0.3 eV": 0.56, "0 to 1.5 eV": 0.68}, "shares_at_the_fermi_level_percent": {"Fe 3d": 54, "Pt 5d": 24, "Ag 4d": 2, "the rest": 20}, "states_at_the_fermi_level_per_eV_per_atom_of_its_element": {"Fe 3d": 1.07, "Pt 5d": 0.32, "Ag 4d": 0.084}}, "structure": {"cell": {"a": 2.776, "c": 11.435}, "sites": [["Fe", "2g", 0, 0, 0.1605], ["Pt", "1c", 0.5, 0.5, 0], ["Pt", "2h", 0.5, 0.5, 0.3131], ["Ag", "1b", 0, 0, 0.5]], "relaxed_in": "r²SCAN", "starting_structure": "a calculated one from the Alexandria database"}, "ground_state": {"method": "r²SCAN", "program": "our DFT code", "energy_above_hull_meV_per_atom": 18, "magnetic_order": "ferromagnetic", "kind_of_order_is_decided_in_this_method": false}, "notes_on_the_results": {"notes": ["Within 1.5 eV of the Fermi level the density of states, per eV and atom and averaged over about 0.1 eV, is highest (1.31) at −1.20 eV. Within 1.5 eV of the Fermi level it is lowest (0.46) at +0.45 eV.", "The remaining notes are on the crystal's structure and ground state.", "The magnetic order is undecided, since the lowest states are too close to rank with confidence."]}, "run_times": {"this_property": ["Our DFT code, r²SCAN single point with density of states (6 atoms, 507 k-points, 3,456-point k-mesh for the density of states, spin-polarised): 25 s on 16 vCPUs (AMD EPYC)."]}}